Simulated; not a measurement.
{"formula": "TiV3O8", "space_group": "Cc", "property": "effective masses", "method": {"name": "r²SCAN+U without spin–orbit coupling or phonons, as the bare bands' conductivity masses, averaged over each edge's carriers at 300 K", "program": "The DFT code and BoltzTraP2 26.3.1"}, "notes": ["A carrier's mass is the harmonic mean over directions.", "The distance to the next band is the least at one k-point, among the states within 0.1 eV of the edge.", "A density-of-states mass is that of one band with both spins which would hold as many carriers.", "The moments are held in their order, which a real crystal may have lost at 300 K. Another order, even of nearly the same energy, can halve or double a heavy mass.", "Values are capped at 50 mₑ. A heavier mass is only rough, and the interpolation's noise can make it far too light.", "These masses can depend strongly on the U, and with the same U two codes differed by a quarter in one of our tests. Real carriers in such a crystal may hop as small polarons, which are left out.", "Coordinates of k are in the reciprocal axes of the conventional cell.", "The remaining notes are on the crystal's structure and ground state.", "r²SCAN+U can choose the wrong magnetic order, or give one to a crystal that really has none.", "A U can give moments to a compound with one d electron that really has none, as it does the metal SrVO₃, and VO₂, whose ions really pair."], "caution": "Some of these results are doubtful; see the notes after them.", "values": {"electron_mass_mₑ": 3.8, "electron_masses_by_direction_mₑ": {"along b": 2.1, "at 3° from c": 3.5, "at 3° from the normal to the bc plane": "over 50"}, "electron_density_of_states_mass_mₑ": 4.1, "effective_density_of_conduction_states_at_300_K_per_cm3": 2e+20, "conduction_bottom_at": "Γ", "distance_to_the_next_conduction_band_of_its_spin_eV": 0.0, "distance_to_the_conduction_bottom_of_the_other_spin_eV": 0.84, "hole_mass_mₑ": 3.7, "hole_masses_by_direction_mₑ": {"along b": 2.0, "along a": 3.2, "normal to the ab plane": "over 50"}, "hole_density_of_states_mass_mₑ": 4.4, "effective_density_of_valence_states_at_300_K_per_cm3": 2.3e+20, "valence_top_at": "zone-boundary point k = (0.5, 0.5, 0)", "distance_to_the_next_valence_band_of_its_spin_eV": 0.0, "distance_to_the_valence_top_of_the_other_spin_eV": 2.2}, "structure": {"cell": {"a": 12.207, "b": 3.712, "c": 12.876, "beta": 107.42}, "sites": [["Ti", "4a", 0, 0.005, 0], ["V", "4a", 0.0869, 0.0465, 0.2916], ["V", "4a", 0.2915, 0.0505, 0.9815], ["V", "4a", 0.3818, 0.0007, 0.2733], ["O", "4a", 0.0519, 0.4941, 0.7898], ["O", "4a", 0.0569, 0.0002, 0.14], ["O", "4a", 0.1335, 0.0014, 0.4539], ["O", "4a", 0.2467, -0.0047, 0.8243], ["O", "4a", 0.3221, 0.497, 0.4901], ["O", "4a", 0.3248, -0.0005, 0.1399], ["O", "4a", 0.4246, 0.4984, 0.8105], ["O", "4a", 0.4531, 0.0036, 0.9672]], "relaxed_in": "r²SCAN+U (U = 1.4 eV on Ti and 1 eV on V)", "starting_structure": "a calculated one from the Alexandria database"}, "ground_state": {"method": "r²SCAN+U", "program": "dft", "energy_above_hull_meV_per_atom": 18, "magnetic_order": "ferromagnetic"}, "notes_on_the_results": {"notes": ["Electrons, whose edge lies at Γ: 2.09 mₑ along b, 3.46 at 3° from c and 63 at 3° from the normal to the bc plane, with a harmonic mean of 3.83. Their density-of-states mass, that of one band with both spins which would hold as many carriers as all their valleys do, is 4.05 mₑ. At the edge's own wavevector, the next band of its spin lies 0.18 eV higher. Among the states within 0.1 eV of the edge, that vertical distance falls to zero. The other spin's edge lies about 0.84 eV higher.", "Holes, whose edge lies at the zone-boundary point k = (0.5, 0.5, 0): 2.02 mₑ along b, 3.21 along a and 500 normal to the ab plane, with a harmonic mean of 3.71. Their density-of-states mass, that of one band with both spins which would hold as many carriers as all their valleys do, is 4.38 mₑ. At the edge's own wavevector, the next band of its spin lies 0.28 eV lower. Among the states within 0.1 eV of the edge, that vertical distance falls to zero. The other spin's edge lies about 2.20 eV lower.", "The gap of these bands, 0.39 eV, is well under HSE06's, 1.91, but HSE06 can overstate the gaps of such compounds, so either may be the nearer.", "The real crystal may be a metal, without these band edges."], "on_the_method": {"known_error": "We have no test on magnets or on bands as narrow as its electrons' and holes', whose masses depend strongly on the functional and the U, and whose real carriers often hop as small polarons."}}, "run_times": {"this_property": ["r²SCAN+U single point with band energies, 7 runs (24 atoms, 144 k-points, spin-polarised): from 30 s (bands at 1 k-point) to 2.4 min (bands at 320 k-points) on 16 vCPUs (AMD EPYC), summing to 9.8 min.", "BoltzTraP2, band interpolation and Boltzmann transport (24 atoms, 6 bands, 614 irreducible k-points): 27 s on 4 vCPUs (Intel Xeon).", "Together these used 2.7 vCPU-hours."]}}